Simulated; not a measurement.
{"formula": "YTa6Sn6", "space_group": "P6/mmm", "property": "relaxed structure and formation energy", "method": {"name": "r²SCAN", "program": "dft", "known_error": "On alloys and other crystals with few anions or none in our tests, it missed measured formation enthalpies by 0.05 eV per atom and volumes by 1.5% on average. Its competing phases and elements may have used any of our builds. Put on one zero, their energies agreed within 0.13 meV per atom in nine of ten, but about one magnetic run in fifty ended in another state."}, "notes": ["A learned potential took the relaxation's first steps, and DFT finished it. No distortion of lower symmetry was looked for, except any that an order of spins or orbitals brings, so the crystal may be unstable against one.", "The values with spin–orbit coupling rest on a further run, with no atom moved. All the others leave it out.", "The hull is built from a list of measured and predicted phases of these elements, in the same method. Most of those were relaxed by a learned potential and then loosely by DFT, which in a few left the potential's cell as it was.", "In our tests the cohesive energies of 22 transition metals missed by 0.4 eV per atom on average, and a compound carries its elements' errors in proportion.", "The states at the Fermi level are averaged over about 0.1 eV.", "A label such as Sn1 counts that element's sites, in the structure's order.", "Our list of phases has no other structure of this formula, so none was compared.", "r²SCAN puts grey tin, the reference for Sn, about 0.1 eV per atom too far below white tin, the metal (against the real difference in Mehl et al., arXiv:2010.07168). So a metal's formation energy can be about 0.1 eV too high for each Sn atom, as our fit to measured intermetallics also finds, with a wide scatter. That changes its energy above the hull only where elemental Sn is a competing phase."], "structure": {"cell": {"a": 5.75, "c": 9.586}, "sites": [["Y", "1a", 0, 0, 0], ["Ta", "6i", 0.5, 0, 0.2493], ["Sn", "2c", "1/3", "2/3", 0], ["Sn", "2d", "1/3", "2/3", 0.5], ["Sn", "2e", 0, 0, 0.3294]], "relaxed_in": "r²SCAN", "before_relaxation": {"source": "a guess, made by putting other elements into another crystal's structure, and relaxing or resizing it with learned potentials", "space_group": "P6/mmm", "cell": {"a": 5.714, "c": 9.655}, "sites": [["Y", "1a", 0, 0, 0], ["Ta", "6i", 0.5, 0, 0.2482], ["Sn", "2c", "1/3", "2/3", 0], ["Sn", "2d", "1/3", "2/3", 0.5], ["Sn", "2e", 0, 0, 0.3279]]}}, "values": {"formation_energy_eV_per_atom": -0.237, "energy_above_hull_meV_per_atom": 0, "cohesive_energy_eV_per_atom": 5.73, "band_gap_eV": 0.0, "states_at_fermi_level_per_eV_per_atom": 0.16, "unenhanced_sommerfeld_coefficient_mJ_per_K2_per_mol_of_atoms": 0.38, "density_g_per_cm3": 11.42, "volume_Å3_per_atom": 21.11, "magnetic_order": "none", "formation_energy_with_spin_orbit_eV_per_atom": -0.244, "band_gap_with_spin_orbit_eV": 0.0, "states_at_fermi_level_with_spin_orbit_per_eV_per_atom": 0.16, "dimensions_of_bonding": 3, "is_polar": false, "nearest_neighbours_Å": {"Ta–Ta": 2.87, "Ta–Sn": 2.91, "Y–Sn": 3.16}, "neighbours": {"Y": "8 Sn (2 at 3.16 and 6 at 3.32 Å)", "Ta": "4 Ta at 2.87 Å and 6 Sn (2 at 2.91, 2 at 2.92 and 2 at 2.98 Å)", "Sn1": "6 Ta at 2.91 Å, 3 Sn at 3.32 Å and 3 Y at 3.32 Å", "Sn2": "6 Ta at 2.92 Å and 3 Sn at 3.32 Å", "Sn3": "6 Ta at 2.98 Å, 1 Y at 3.16 Å and 1 Sn at 3.27 Å"}, "shortest_distances_of_other_pairs_Å": {"Y–Ta": 3.74}, "lowest_mixture_of_other_formulas": [{"formula": "Ta13Sn3", "space_group": "Pmmm", "share_of_atoms": 0.568, "formation_energy_eV_per_atom": -0.091, "structure_is_from": "our own calculations"}, {"formula": "Y2Sn5", "space_group": "Pmmn", "share_of_atoms": 0.269, "formation_energy_eV_per_atom": -0.549, "structure_is_by_analogy": true}, {"formula": "Sn", "share_of_atoms": 0.163}], "energy_above_that_mixture_meV_per_atom": -37}, "notes_on_the_results": {"notes": ["The formation energy is relative to hcp Y (ferromagnetic in r²SCAN, unlike the real metal; the moments lower that metal by about 40 meV per Y atom), bcc Ta and grey Sn.", "The relaxed crystal is itself among the listed phases, one built by analogy with a form of YNb₆Sn₆.", "No lower state came from starting with parallel spins."]}, "run_times": {"relaxation_and_ground_state": ["The learned potential PET-MAD, first guess at the structure, which DFT may not use (13 atoms): 10 s on 4 vCPUs (AMD EPYC).", "r²SCAN single point, 5 runs (13 atoms): from 9 s (48 k-points, spin-polarised) to 20 s (144 k-points, spin-polarised, light settings) on 4 vCPUs (AMD EPYC), summing to 75 s.", "r²SCAN relaxation (13 atoms, 196 k-points, 5 steps): 16 s on 16 vCPUs (AMD EPYC).", "r²SCAN single point with band energies (13 atoms, 196 k-points, bands at 90 k-points): 12 s on 16 vCPUs (AMD EPYC).", "r²SCAN single point with density of states (13 atoms, 75 k-points, 600-point k-mesh for the density of states): 20 s on 4 vCPUs (AMD EPYC).", "r²SCAN+SOC single point with density of states (13 atoms, 75 k-points, 600-point k-mesh for the density of states): 20 s on 16 vCPUs (AMD EPYC).", "Together these used 20 vCPU-minutes."]}}